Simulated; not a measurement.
{"formula": "Nb4MoMn5", "space_group": "P4/mmm", "property": "magnetic ground state among collinear orders", "method": {"name": "r²SCAN", "program": "dft", "known_error": "On metals of V to Ni other than oxides and halides in our tests, it told rightly whether a magnet has a net moment or is an antiferromagnet in 82 of 96, made strong magnets' net moments 14% too large on average, and gave moments to 13 of 22 that have no magnetic order. Its competing phases and elements may have used any of our builds. Put on one zero, their energies agreed within 0.13 meV per atom in nine of ten, but about one magnetic run in fifty ended in another state."}, "notes": ["The moments are spins alone, and a site's is that within a sphere whose radius is about 0.4 of its atom's shortest bond.", "A label such as Nb1 counts that element's sites, in the structure's order.", "The polarisation is averaged over about 0.1 eV.", "Moments that are too large can reverse the polarisation's sign, as they do in iron.", "In our tests r²SCAN made most magnetic metals' net moments too large, a few by over half. A weak moment can be several times too large, and even a large one may not be real."], "caution": "Some of these results are doubtful; see the notes after them.", "structure": {"cell": {"a": 3.048, "c": 15.62}, "sites": [["Nb", "2g", 0, 0, 0.2069], ["Nb", "2g", 0, 0, 0.4021], ["Mo", "1a", 0, 0, 0], ["Mn", "1d", 0.5, 0.5, 0.5], ["Mn", "2h", 0.5, 0.5, 0.097], ["Mn", "2h", 0.5, 0.5, 0.3042]], "relaxed_in": "r²SCAN", "starting_structure": "a calculated one from the Alexandria database"}, "values": {"magnetic_order": "ferrimagnetic", "kind_of_order_is_decided_in_this_method": true, "net_moment_μB_per_formula_unit": 3.25, "magnetisation_T": 0.26, "site_moments_μB": {"Nb1": -0.36, "Nb2": -0.04, "Mo": -1.14, "Mn1": 0.11, "Mn2": 2.85, "Mn3": 0.1}, "spin_polarisation_at_fermi_level_percent": 37, "list_of_orders": [{"order": "the ground state's order (spins opposed in all of the Mn2–Mo pairs at 2.63 Å, none of the Mn2–Mn2 pairs at 3.03 Å and none at 3.05 Å)", "energy_meV_per_magnetic_atom": 0}, {"order": "spins opposed in all of the Mn2–Mn2 pairs at 3.03 Å and none at 3.05 Å (no moment on Mo)", "energy_meV_per_magnetic_atom": 178}, {"order": "spins opposed in none of the Mn2–Mn2 pairs at 3.03 Å and all at 3.05 Å (no moment on Mo)", "energy_meV_per_magnetic_atom": 210}]}, "ground_state": {"method": "r²SCAN", "program": "dft", "energy_above_hull_meV_per_atom": 139}, "notes_on_the_results": {"notes": ["By their coarse meshes of k-points, the list's energies can be several meV off.", "This is the lowest state found from 22 collinear starts. The list's distances and energies, per magnetic atom, are from rougher runs with fewer k-points, on the structure relaxed from parallel spins. Some spins of a parallel start turned over by themselves, so there is no relaxed parallel state to compare with. The list leaves out the state without moments, which lies at +212. The atoms that count as magnetic here are 2/5 of the Mn."]}}